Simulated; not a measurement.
{"formula": "Sc2MgZn3", "space_group": "P-3m1", "property": "surface energy and work function", "of": {"face": "(1 0 -1 0)", "terminations": ["ScZn, with ScZn at 1.34 Å beneath it as cut", "MgZn, with ScZn at 1.34 Å beneath it as cut"]}, "method": {"name": "r²SCAN on a slab", "program": "dft", "known_error": "In our r²SCAN tests, work functions were 0.2 eV too low on average and up to 0.7 (37 faces of 16 crystals), and five elements' mean surface energies within 21% of measurement; compounds' are untested."}, "notes": ["The surface stress is rough: in our test on one face of a metal, it went from 0.8 to 1.9 N/m with the mesh and the thickness.", "The slab's two sides differ, so its energy and stress are their means, and any pair of numbers is in the order of the terminations.", "The slab is bare and stoichiometric. A learned potential (PET-OMat) chose its cut and starting positions, from which r²SCAN relaxed it, with its middle held. A reconstruction may have been missed, and no other thickness was tried."], "structure": {"cell": {"a": 4.649, "c": 5.731}, "sites": [["Sc", "2d", "1/3", "2/3", 0.3147], ["Mg", "1a", 0, 0, 0], ["Zn", "1b", 0, 0, 0.5], ["Zn", "2d", "1/3", "2/3", 0.8184]], "relaxed_in": "r²SCAN", "starting_structure": "a guess, made by putting other elements into another crystal's structure, and relaxing or resizing it with learned potentials", "slab": {"atoms": 24, "thickness_A": 16.1, "surface_cell": {"a": 4.65, "b": 5.73, "gamma": 90.0}}}, "values": {"mean_surface_energy_J_per_m2": 1.38, "work_function_eV": [3.51, 3.98], "mean_tensile_surface_stress_averaged_over_directions_N_per_m": 1.1, "outer_atoms_move_out_from_slab_middle_A": [{"Sc": -0.08, "Zn": -0.17}, {"Mg": 0.01, "Zn": -0.21}]}, "ground_state": {"method": "r²SCAN", "program": "dft", "energy_above_hull_meV_per_atom": 9, "magnetic_order": "none"}, "notes_on_the_results": {"notes": ["The cut breaks 18.8 Sc–Zn (2.79 to 2.89 Å), 11.3 Mg–Zn (2.88 Å), 11.3 Sc–Mg (3.23 Å), 11.3 Zn–Zn (3.25 Å) and 3.8 Sc–Sc (3.42 Å) bonds per nm², for the two new faces together.", "Another cut of this face gives 1.43 J/m²."]}, "run_times": {"this_property": ["The learned potential PET-OMat, first guess at the structure, which DFT may not use (6 atoms): 7 s on 4 vCPUs (AMD EPYC).", "The learned potential PET-OMat, screening and relaxations of candidate slabs, 3 runs (at most 112 atoms): from 29 s (1 face) to 2.8 min (14 faces) on 16 vCPUs (AMD EPYC), summing to 3.8 min.", "r²SCAN relaxation in a fixed cell, 5 runs (cell with vacuum): from 28 s (18 atoms, 64 k-points, 4 steps) to 1.7 min (48 atoms, 28 k-points, 5 steps) on 16 vCPUs (Intel Xeon), summing to 5.7 min.", "r²SCAN single point, 7 runs: from 19 s (18 atoms, 144 k-points, cell with vacuum) to 93 s (36 atoms, 84 k-points, cell with vacuum) on 16 vCPUs, summing to 6.5 min.", "r²SCAN single point, 3 runs (6 atoms): from 22 s (12×12×12 k-mesh) to 1.7 min (2,040 k-points) on 4 vCPUs (Intel Xeon), summing to 3.7 min.", "Together these used 4.5 vCPU-hours.", "These runs were for 5 cuts of its faces together."]}}